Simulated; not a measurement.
{"formula": "BaScSe2F", "space_group": "P4/mmm", "property": "electronic permittivity and Born charges", "method": {"name": "HSE06 perturbation theory, with the ions held, on the structure from r²SCAN", "program": "dft", "known_error": "In our tests of HSE06 on 19 crystals without moments, the electronic permittivity was typically 2% from the measured one, and at worst 35% too low."}, "notes": ["The indices and the reflectance, at normal incidence, hold well below the gap and above the vibrations, and the polarisability is by Clausius and Mossotti's relation. A single permittivity is a mean over directions, and the single index and the reflectance follow from the mean electronic permittivity. The principal indices are listed lowest first, and the birefringence is their spread.", "Tensors have x along a and y in the plane of a and b, and a Born tensor is that of the atom at its site's listed position, with a row for each direction of the field.", "The structure's stability wasn't tested in HSE06.", "The remaining notes are on the crystal's structure and ground state.", "The gap in r²SCAN is typically 20 to 30% too narrow, by our tests."], "caution": "Some of these results are doubtful; see the notes after them.", "structure": {"cell": {"a": 5.359, "c": 4.164}, "sites": [["Ba", "1a", 0, 0, 0], ["Sc", "1d", 0.5, 0.5, 0.5], ["Se", "2e", 0, 0.5, 0.5], ["F", "1c", 0.5, 0.5, 0]], "relaxed_in": "r²SCAN", "starting_structure": "a calculated one from the Alexandria database"}, "values": {"electronic_permittivity": 5.68, "refractive_index": 2.38, "principal_refractive_indices": [2.079, 2.523, 2.523], "birefringence": 0.444, "reflectance_below_the_gap": 0.167, "electronic_polarisability_Å3_per_formula_unit": 17.4, "electronic_permittivity_tensor": [[6.37, 0, 0], [0, 6.37, 0], [0, 0, 4.32]], "born_charges_e": [{"site": "Ba", "mean": 2.71, "tensor": [[2.62, 0, 0], [0, 2.62, 0], [0, 0, 2.9]]}, {"site": "Sc", "mean": 4.43, "tensor": [[5.11, 0, 0], [0, 5.11, 0], [0, 0, 3.06]]}, {"site": "Se", "mean": -2.67, "tensor": [[-4.0, 0, 0], [0, -2.5, 0], [0, 0, -1.51]]}, {"site": "F", "mean": -1.8, "tensor": [[-1.23, 0, 0], [0, -1.23, 0], [0, 0, -2.94]]}]}, "ground_state": {"method": "r²SCAN", "program": "dft", "energy_above_hull_meV_per_atom": 4, "magnetic_order": "none"}, "notes_on_the_results": {"notes": ["Where the gap without exact exchange is narrow or closed, as it is here, HSE06's electronic permittivity can be far off."]}, "run_times": {"this_property": ["HSE06 single point (5 atoms, 48 k-points): 6 s on 16 vCPUs (AMD EPYC).", "HSE06 DFPT permittivity and Born charges with their ground state (5 atoms, 48 k-points, 288-point k-mesh for the field's response in a reduced basis, 640-point k-mesh for the sum of the electric susceptibility, 3×3×3 k-mesh for the exact exchange in that response): 5.9 min on 16 vCPUs (AMD EPYC).", "Together these used 96 vCPU-minutes."]}}